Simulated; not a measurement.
{"material": "amorphous SiO₂/largely crystalline HfO₂ with an oxide layer of 50% Mg and 50% W, at 3.6×10¹⁴ cations/cm²", "family": "thinner and thicker dipole layers between amorphous silica and largely crystalline hafnia", "design": {"dopant": "Mg", "codopant": "W", "share": 50, "cations": 4}, "added_cations_1e14_per_cm2": {"Mg": 1.81, "W": 1.81}, "method": "Learned potentials made this structure. NEP89 quenched the two films, and PET-MAD relaxed them, and then, with every mass set to 25 u, melted the middle of the stack at 5000 K, held it at 3200 K for 4.5 ps, cooled it to 1400 K in 9 ps and then to 100 K, and relaxed it. r²SCAN at 500 eV (PAW, Γ point, dipole correction) then relaxed it for up to 12 steps, towards 0.12 eV/Å. Atoms tagged 0 stayed where the potentials put them, and those tagged 2 moved as one body. The undoped stacks' and crystalline oxides' values were calculated beforehand in the DFT code, with the same PAW files. A threshold shift is the vacuum step of a blank, which is the same stack with a layer of HfO₂, less this stack's. The blank's layer has as many cations as this one. What HSE06 adds to the blank is taken from a blank with eight. No cell was tested for whether bonds still join the silica to the hafnia.", "check_against_measurements": "At this dose the method failed its check. With La, Al and Y, mean shifts from the blank were 0.165 V off, where predicting no shift gives 0.166, though the three came out in the measured order. From the stack with no layer, which wasn't the check's zero, they were 0.05 V off. The measured values were interpolated or scaled from other doses, and the other elements and quantities are unchecked at this one. Measured with Mg alone, in other stacks: −0.2 V (Ritzenthaler et al., ICICDT 2015) and −0.5 V (Sato et al., VLSI Symposium 2008), both at unknown doses. No measured shift was compared for W.", "limits": "There is no silicon channel, gate metal or fixed charge, and the layer was put at the interface by hand. The potentials have no explicit long-range electrostatics. PET-MAD's energies favour large dipoles more than r²SCAN's do, so it probably exaggerates differences between layers. The slab's free faces can set its gap. The melt's height is fixed by an assumed volume for each oxide, which the added thickness mostly repeats.", "note": "This is one small glass. Its step scatters from glass to glass by 0.6 to 1.2 V, depending on the layer, so only the mean of many is a prediction. A state's shares are as the DFT code divides it among the atoms, and another division would give other shares.", "zero_of_the_shifts": "The blank only adds HfO₂ to HfO₂, which should shift nothing, yet its vacuum step lies 0.21 ± 0.05 V from that of the stack with no layer, for an unknown cause. So the zero of these shifts is unsure by about that much, and those from the blank were mostly more negative than the measured ones.", "threshold_shift_of_all_cells_V": {"mean": -0.209, "standard_error": 0.069, "cells": 128, "mean_from_the_stack_with_no_layer": 0.004}, "r2SCAN": {"vacuum_step_hafnia_less_silica_eV": -0.739, "slab_gap_eV": 2.908, "highest_filled_state_shares": {"O": 0.96, "Si": 0.0, "Hf": 0.04, "W": 0.0, "Mg": 0.0}, "lowest_empty_state_shares": {"O": 0.41, "Si": 0.01, "Hf": 0.02, "W": 0.55, "Mg": 0.01}, "threshold_shift_V": -0.483, "largest_force_left_eV_per_angstrom": 0.119, "dopants": {"Mg": {"effective_coordination_number": 3.78, "oxygen_bond_angstrom": 1.997, "share_of_its_oxygens_on_Si": 0.25, "share_of_its_oxygens_on_Hf": 0.88}, "W": {"effective_coordination_number": 4.21, "oxygen_bond_angstrom": 1.823, "share_of_its_oxygens_on_Si": 0.22, "share_of_its_oxygens_on_Hf": 0.67}}, "Si_O_Si_bridges": 45, "oxygens_on_one_Si": 6, "O_O_bonds": 0}, "structure_from_the_learned_potentials": {"cell_angstrom": [10.5, 10.5, 28.0], "elements": "O O Si O Si O Si O O O O Si O Si O O Si O O O O O O Si O O O O Si O O O Si Si Si O O Si O O Si O Si O O Si Si O O Si O Si Si O Si Si O O O O O O O O O O O Si O O Si Si Hf O O Hf O Hf Hf O O O O O O Hf O Hf O O O O O Hf Hf O Hf Hf O O Hf Hf O O Hf Hf Hf O O Hf O Hf O O O O O O Hf Hf O O O Hf O Hf O O O O O O O O O O O O Hf O O O Hf Hf O O O W O O O Mg W Mg O O", "tags": "111000110001001010101111110011110111101001001100010100001011100110110101222222112212222211212222122111211211212111222212121211211121111121121121111111111111", "positions_angstrom": [[7.07, 3.14, 11.005], [3.314, 5.815, 10.082], [0.608, 6.213, 10.95], [10.055, 2.446, 9.14], [4.059, 4.326, 6.19], [10.076, 6.903, 7.981], [3.317, 6.537, 11.549], [7.572, 9.533, 12.468], [9.13, 8.247, 6.103], [6.52, 6.773, 7.945], [8.006, 0.011, 6.035], [4.63, 8.956, 10.487], [5.602, 4.932, 6.124], [1.937, 6.441, 5.882], [1.14, 7.374, 9.928], [5.473, 0.71, 6.772], [7.442, 6.72, 14.265], [7.048, 4.171, 8.177], [7.56, 6.892, 12.661], [9.766, 10.467, 7.888], [8.49, 0.523, 10.391], [5.442, 7.752, 9.846], [3.688, 9.654, 9.398], [2.977, 0.595, 9.521], [5.004, 3.975, 9.775], [9.689, 6.619, 11.52], [3.003, 5.303, 5.344], [2.064, 6.485, 7.507], [2.039, 1.281, 11.625], [5.411, 3.531, 13.19], [2.235, 3.422, 9.479], [4.353, 5.823, 12.539], [3.913, 1.186, 6.616], [8.129, 6.718, 11.181], [6.621, 4.189, 9.81], [5.786, 10.091, 10.779], [1.787, 6.249, 12.079], [9.46, 9.825, 6.398], [7.307, 5.54, 10.421], [7.665, 1.368, 8.229], [1.809, 9.397, 6.139], [7.992, 7.945, 10.09], [6.841, 5.403, 7.121], [6.835, 9.361, 8.148], [7.82, 0.346, 15.072], [0.721, 3.243, 10.07], [6.793, 7.977, 9.003], [0.389, 10.054, 5.614], [3.007, 0.001, 5.907], [7.212, 0.159, 11.321], [3.948, 2.685, 5.898], [3.523, 4.419, 9.267], [1.074, 7.456, 8.342], [0.328, 6.162, 5.577], [9.141, 1.09, 8.904], [9.542, 6.713, 6.455], [6.337, 5.583, 14.356], [3.537, 4.511, 7.67], [3.513, 1.447, 10.847], [4.983, 10.36, 14.429], [0.262, 4.774, 10.274], [3.166, 1.264, 8.062], [1.465, 8.93, 7.702], [0.973, 2.53, 11.527], [3.706, 8.147, 11.57], [2.218, 7.992, 5.377], [6.768, 8.237, 14.592], [6.841, 2.888, 12.644], [8.254, 5.712, 6.342], [1.505, 0.388, 10.27], [6.946, 0.243, 7.278], [4.964, 5.003, 13.798], [9.801, 8.837, 22.219], [2.798, 2.34, 20.65], [8.046, 4.744, 22.646], [8.05, 0.93, 21.13], [9.796, 2.342, 20.647], [4.548, 0.93, 21.134], [4.542, 5.09, 17.244], [8.079, 1.207, 19.028], [2.798, 7.588, 20.634], [1.049, 9.982, 22.651], [8.085, 9.063, 18.801], [8.052, 9.986, 22.651], [9.8, 5.061, 20.831], [6.3, 8.839, 22.223], [6.298, 10.315, 20.841], [1.051, 6.176, 21.114], [8.049, 3.118, 13.64], [8.197, 3.754, 18.617], [4.546, 9.986, 22.656], [6.362, 9.269, 16.98], [9.804, 7.588, 20.631], [2.8, 3.593, 22.232], [6.299, 3.597, 22.227], [8.047, 2.3, 22.603], [2.731, 2.431, 18.364], [9.798, 3.594, 22.229], [9.801, 10.315, 20.835], [6.198, 6.472, 17.04], [4.717, 10.441, 17.398], [8.038, 5.31, 17.184], [4.551, 2.298, 22.607], [6.378, 4.025, 16.916], [6.327, 7.838, 18.506], [1.05, 0.929, 21.129], [9.863, 2.506, 18.49], [10.114, 6.088, 17.871], [1.049, 7.54, 22.589], [9.744, 7.9, 18.547], [1.05, 4.738, 22.647], [0.991, 4.972, 16.888], [6.685, 1.206, 12.533], [6.336, 1.255, 17.139], [6.299, 5.062, 20.826], [8.052, 7.546, 22.585], [6.295, 2.341, 20.646], [2.801, 5.058, 20.833], [3.015, 7.922, 18.461], [8.05, 6.179, 21.112], [2.741, 6.33, 17.236], [4.551, 4.742, 22.647], [7.942, 6.504, 18.924], [2.799, 8.837, 22.221], [1.063, 1.288, 18.954], [8.024, 10.497, 17.334], [1.045, 2.295, 22.604], [4.567, 6.452, 18.965], [2.109, 8.558, 14.341], [1.13, 8.403, 18.7], [6.301, 7.591, 20.633], [2.738, 3.814, 16.841], [9.558, 8.827, 16.66], [0.966, 3.809, 18.574], [3.977, 5.336, 15.059], [9.377, 1.446, 16.834], [4.553, 7.545, 22.585], [3.402, 8.936, 16.593], [6.384, 2.703, 18.522], [2.799, 10.313, 20.838], [9.774, 3.993, 16.359], [4.441, 1.187, 18.983], [4.55, 6.177, 21.112], [2.656, 10.423, 14.928], [4.528, 3.668, 18.671], [2.247, 0.795, 13.135], [3.181, 1.092, 16.611], [6.693, 9.953, 14.067], [8.488, 6.348, 15.404], [4.638, 9.058, 18.899], [9.73, 8.492, 13.837], [8.949, 2.547, 15.238], [0.259, 8.511, 15.183], [2.9, 7.08, 15.358], [0.844, 6.767, 15.564], [0.762, 10.32, 15.429]]}, "structure_after_r2SCAN": {"cell_angstrom": [10.5, 10.5, 28.0], "elements": "O O Si O Si O Si O O O O Si O Si O O Si O O O O O O Si O O O O Si O O O Si Si Si O O Si O O Si O Si O O Si Si O O Si O Si Si O Si Si O O O O O O O O O O O Si O O Si Si Hf O O Hf O Hf Hf O O O O O O Hf O Hf O O O O O Hf Hf O Hf Hf O O Hf Hf O O Hf Hf Hf O O Hf O Hf O O O O O O Hf Hf O O O Hf O Hf O O O O O O O O O O O O Hf O O O Hf Hf O O O W O O O Mg W Mg O O", "tags": "111000110001001010101111110011110111101001001100010100001011100110110101222222112212222211212222122111211211212111222212121211211121111121121121111111111111", "positions_angstrom": [[7.053, 3.072, 10.908], [3.297, 5.873, 9.99], [0.625, 6.218, 10.935], [10.055, 2.446, 9.14], [4.059, 4.326, 6.19], [10.076, 6.903, 7.981], [3.338, 6.559, 11.471], [7.419, 9.461, 12.362], [9.13, 8.247, 6.103], [6.52, 6.773, 7.945], [8.006, 0.011, 6.035], [4.62, 8.978, 10.446], [5.602, 4.932, 6.124], [1.937, 6.441, 5.882], [1.124, 7.406, 9.928], [5.473, 0.71, 6.772], [7.391, 6.686, 14.129], [7.048, 4.171, 8.177], [7.515, 6.9, 12.544], [9.766, 10.467, 7.888], [8.492, 0.501, 10.379], [5.466, 7.762, 9.874], [3.643, 9.61, 9.344], [2.949, 0.557, 9.488], [4.994, 4.011, 9.778], [9.703, 6.574, 11.528], [3.003, 5.303, 5.344], [2.064, 6.485, 7.507], [2.0, 1.295, 11.546], [5.364, 3.475, 13.062], [2.242, 3.436, 9.467], [4.441, 5.814, 12.356], [3.913, 1.186, 6.616], [8.162, 6.691, 11.117], [6.614, 4.176, 9.786], [5.741, 10.168, 10.643], [1.829, 6.224, 12.038], [9.46, 9.825, 6.398], [7.347, 5.498, 10.385], [7.665, 1.368, 8.229], [1.809, 9.397, 6.139], [8.04, 7.909, 10.022], [6.841, 5.403, 7.121], [6.835, 9.361, 8.148], [7.862, 0.277, 14.871], [0.717, 3.272, 10.032], [6.793, 7.977, 9.003], [0.389, 10.054, 5.614], [3.007, 0.001, 5.907], [7.168, 0.158, 11.262], [3.948, 2.685, 5.898], [3.518, 4.439, 9.26], [1.074, 7.456, 8.342], [0.328, 6.162, 5.577], [9.141, 1.09, 8.904], [9.542, 6.713, 6.455], [6.382, 5.464, 14.193], [3.537, 4.511, 7.67], [3.489, 1.418, 10.796], [4.94, 10.38, 14.34], [0.278, 4.809, 10.199], [3.166, 1.264, 8.062], [1.465, 8.93, 7.702], [0.961, 2.561, 11.483], [3.7, 8.173, 11.537], [2.218, 7.992, 5.377], [6.622, 8.142, 14.451], [6.807, 2.85, 12.543], [8.254, 5.712, 6.342], [1.462, 0.398, 10.204], [6.946, 0.243, 7.278], [4.975, 4.973, 13.634], [9.805, 8.895, 21.947], [2.801, 2.398, 20.378], [8.05, 4.802, 22.374], [8.053, 0.988, 20.858], [9.799, 2.4, 20.375], [4.552, 0.988, 20.862], [4.539, 5.146, 17.021], [8.078, 1.268, 18.761], [2.801, 7.646, 20.362], [1.053, 10.04, 22.379], [8.079, 9.116, 18.546], [8.056, 10.044, 22.379], [9.803, 5.118, 20.559], [6.303, 8.897, 21.951], [6.301, 10.373, 20.569], [1.054, 6.234, 20.842], [8.042, 3.124, 13.482], [8.198, 3.802, 18.382], [4.549, 10.043, 22.384], [6.368, 9.332, 16.687], [9.808, 7.646, 20.359], [2.803, 3.651, 21.96], [6.302, 3.654, 21.955], [8.05, 2.358, 22.331], [2.73, 2.485, 18.112], [9.801, 3.652, 21.957], [9.804, 10.372, 20.563], [6.207, 6.528, 16.78], [4.733, 10.516, 17.136], [8.043, 5.341, 16.972], [4.554, 2.356, 22.335], [6.366, 4.079, 16.699], [6.331, 7.901, 18.236], [1.053, 0.987, 20.857], [9.875, 2.567, 18.234], [10.135, 6.13, 17.647], [1.053, 7.598, 22.317], [9.748, 7.951, 18.289], [1.053, 4.796, 22.375], [0.99, 5.02, 16.646], [6.652, 1.181, 12.475], [6.35, 1.318, 16.862], [6.303, 5.119, 20.554], [8.056, 7.604, 22.313], [6.298, 2.399, 20.374], [2.804, 5.116, 20.561], [3.014, 7.986, 18.209], [8.053, 6.237, 20.84], [2.716, 6.382, 17.011], [4.554, 4.8, 22.375], [7.949, 6.567, 18.66], [2.802, 8.895, 21.949], [1.064, 1.348, 18.694], [8.038, 10.549, 17.09], [1.048, 2.353, 22.332], [4.572, 6.523, 18.696], [2.079, 8.579, 14.122], [1.129, 8.475, 18.411], [6.305, 7.649, 20.361], [2.734, 3.859, 16.582], [9.51, 8.814, 16.39], [0.978, 3.868, 18.334], [3.98, 5.39, 14.852], [9.416, 1.463, 16.593], [4.556, 7.603, 22.313], [3.394, 8.982, 16.348], [6.376, 2.745, 18.27], [2.803, 10.371, 20.566], [9.771, 4.017, 16.151], [4.48, 1.261, 18.714], [4.553, 6.235, 20.84], [2.62, 10.417, 14.792], [4.514, 3.733, 18.434], [2.2, 0.809, 13.037], [3.143, 1.132, 16.421], [6.63, 9.881, 13.997], [8.515, 6.38, 15.202], [4.65, 9.13, 18.624], [9.726, 8.568, 13.553], [8.986, 2.577, 15.034], [0.219, 8.514, 14.93], [2.874, 7.114, 15.136], [0.821, 6.763, 15.281], [0.728, 10.302, 15.256]]}, "run_times": ["melt and quench of 2 cells with the learned potential PET-MAD, 64 runs (156 atoms): 2,168 to 6,032 s each on 4 vCPUs (AMD EPYC, Intel Xeon).", "r²SCAN relaxation, 128 runs (156 atoms): 76 to 901 s each on 16 vCPUs (AMD EPYC, Intel Xeon).", "HSE06 single point, 4 runs (156 atoms): 387 to 695 s each on 16 vCPUs (AMD EPYC)."]}